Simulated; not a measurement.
{"formula": "Li7IrO6", "space_group": "R3", "property": "relaxed structure and formation energy", "method": {"name": "r²SCAN", "program": "our DFT code", "known_error": "On oxides and halides in our tests, it missed measured formation enthalpies by 0.07 eV per atom and volumes by 1% on average. Its competing phases and elements may have used any of our builds. Put on one zero, their energies agreed within 0.13 meV per atom in nine of ten, but about one magnetic run in fifty ended in another state."}, "notes": ["A learned potential took the relaxation's first steps, and DFT finished it. No distortion of lower symmetry was looked for, except any that an order of spins or orbitals brings, so the crystal may be unstable against one.", "The values with spin–orbit coupling rest on a further run, with no atom moved and the spins started along c. All the others leave it out. In our tests on six compounds, our DFT code and VASP differed by 0.01 eV per atom on average in the coupling's effect on the formation energy.", "The hull is built from a list of measured and predicted phases of these elements, in the same method. Most of those were relaxed by a learned potential and then loosely by DFT, which in a few left the potential's cell as it was.", "In our tests the cohesive energies of 22 transition metals missed by 0.4 eV per atom on average, and a compound carries its elements' errors in proportion.", "A label such as Li1 counts that element's sites, in the structure's order.", "The formation energy is relative to bcc Li, fcc Ir and O₂ molecules.", "Our list of phases has no other structure of this formula, so none was compared.", "Its gap is called direct or indirect in the zone of the magnetic cell, which is twice as large as the crystal's primitive cell and folds its bands.", "The magnetic orders were compared without spin–orbit coupling, which is strong on Ir, and can change which is lowest.", "r²SCAN can choose the wrong magnetic order, or give one to a crystal that really has none."], "caution": "Some of these results are doubtful; see the notes after them.", "values": {"formation_energy_eV_per_atom": -1.764, "energy_above_hull_meV_per_atom": 34, "cohesive_energy_eV_per_atom": 4.28, "band_gap_eV": 0.35, "gap_is_direct": false, "least_direct_gap_eV": 0.4, "density_g_per_cm3": 4.48, "volume_Å3_per_atom": 8.92, "magnetic_order": "antiferromagnetic", "kind_of_order_is_decided_in_this_method": true, "net_moment_μB_per_formula_unit": 0.0, "formation_energy_with_spin_orbit_eV_per_atom": -1.775, "band_gap_with_spin_orbit_eV": 0.34, "dimensions_of_bonding": 3, "is_polar": true, "nearest_neighbours_Å": {"Li–O": 1.86, "Ir–O": 1.98}, "neighbours": {"Li1": "6 O (3 at 2.06 and 3 at 2.37 Å) [LiO₆ octahedron, uneven bonds, angles 76 to 100°]", "Li2": "4 O at 1.86 to 2.02 Å [LiO₄, with angles of 91 to 131°]", "Li3": "4 O at 1.91 to 2.00 Å [LiO₄, with angles of 95 to 140°]", "Ir": "6 O (3 at 1.98 and 3 at 2.01 Å) [IrO₆ octahedron, angles 87 to 94°]", "O1": "5 Li (4 at 1.86 to 2.00 and 1 at 2.37 Å) and 1 Ir at 1.98 Å", "O2": "5 Li at 1.91 to 2.06 Å and 1 Ir at 2.01 Å"}, "shortest_distances_of_other_pairs_Å": {"Li–Li": 2.4, "Li–Ir": 2.59}, "lowest_mixture_of_other_formulas": [{"formula": "Li3IrO4", "space_group": "C2/m", "share_of_atoms": 0.571, "formation_energy_eV_per_atom": -1.658, "structure_is_from": "OQMD"}, {"formula": "Li2O", "space_group": "Fm-3m", "share_of_atoms": 0.429, "formation_energy_eV_per_atom": -1.982, "structure_is_from": "the Materials Project"}], "energy_above_that_mixture_meV_per_atom": 34}, "structure": {"cell": {"a": 5.52, "c": 14.197}, "sites": [["Li", "3a", 0, 0, 0], ["Li", "9b", 0.0102, 0.6229, 0.4564], ["Li", "9b", 0.0116, 0.2848, 0.5682], ["Ir", "3a", 0, 0, 0.3461], ["O", "9b", 0.0461, 0.3743, 0.0944], ["O", "9b", 0.0528, 0.7007, 0.9317]], "relaxed_in": "r²SCAN", "before_relaxation": {"source": "a calculated one from the Open Quantum Materials Database", "space_group": "R3", "cell": {"a": 5.498, "c": 14.256}, "sites": [["Li", "3a", 0, 0, 0], ["Li", "9b", 0.0103, 0.6245, 0.4555], ["Li", "9b", 0.0123, 0.2848, 0.5664], ["Ir", "3a", 0, 0, 0.344], ["O", "9b", 0.0435, 0.3706, 0.0923], ["O", "9b", 0.0501, 0.7005, 0.9297]]}}, "notes_on_the_results": {"notes": ["Through its 6 O, Li1 shares edges with 6 Li and 3 Ir, and corners with 12 Li (Li–O–Li 114 to 152°). Through their 4 O, Li2 and Li3 each share edges with 4 Li and 1 Ir, and corners with 8 Li (Li–O–Li 88 to 152°) and 2 Ir. Through its 6 O, Ir shares edges with 9 Li, and corners with 12 Li.", "The relaxed crystal is itself among the listed phases, one from OQMD.", "In its magnetic order, a distortion strains the crystal by up to 1.8% and shifts atoms by up to 0.07 Å, which is averaged out in the structure that is given. Before that averaging, Ir has 6 O at 1.93 to 2.05 Å.", "Spin–orbit coupling changes the gap by at most a third, and on average narrows the direct gaps by under a third of the least one, so the bands are taken not to be inverted by it.", "Without a U, the gap in r²SCAN of a compound with moments on an open d shell can be several times too narrow.", "By the formula's charges, its Ir has four 5d electrons, and in an octahedron spin–orbit coupling usually leaves such an ion with no moment (J = 0). So the real crystal may well have no moments on Ir, and no order of them. In our tests K₂OsBr₆ and Ba₂YIrO₆ kept their moments even with the coupling, though both are really non-magnetic (Warzanowski et al., doi:10.1103/PhysRevB.108.125120, 2023; and Hammerath et al., arXiv:1707.06027, 2017)."]}, "run_times": {"relaxation_and_ground_state": ["The learned potential PET-MAD, first guess at the structure, which DFT may not use (14 atoms): 11 s on 4 vCPUs (Intel Xeon).", "Our DFT code, r²SCAN single point, 3 runs (14 atoms): from 22 s (4×4×4 k-mesh, spin-polarised) to 25 s (7×7×7 k-mesh, light settings) on 4 vCPUs (Intel Xeon), summing to 69 s.", "Our DFT code, r²SCAN single point, 14 runs (spin-polarised): from 8 s (14 atoms, 8×8×8 k-mesh, light settings) to 79 s (28 atoms, 256 k-points, light settings) on 16 vCPUs, summing to 6.1 min.", "Our DFT code, r²SCAN relaxation, 5 runs (spin-polarised): from 13 s (14 atoms, 7×7×7 k-mesh, 5 steps) to 69 s (28 atoms, 72 k-points, 6 steps) on 16 vCPUs, summing to 3.0 min.", "Our DFT code, r²SCAN single point with band energies, 4 runs (28 atoms, spin-polarised): from 19 s (60 k-points, bands at 15 k-points) to 65 s (150 k-points, bands at 275 k-points) on 16 vCPUs, summing to 2.9 min.", "Our DFT code, r²SCAN+SOC single point with band energies, 2 runs (28 atoms, 60 k-points): 22 s (bands at 15 k-points) and 52 s (with a search for the band edges over many further k-points) on 16 vCPUs.", "Together these used 3.6 vCPU-hours."]}}